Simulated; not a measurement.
{"formula": "CeNiGa2", "space_group": "Cmmm", "property": "surface energy and work function", "of": {"face": "(0 1 0)", "termination": "Ga, with Ce at 1.19 Å beneath it as cut"}, "method": {"name": "r²SCAN on a slab", "program": "dft"}, "notes": ["The slab is bare and stoichiometric. A learned potential (PET-OMat) chose its cut and starting positions, from which r²SCAN relaxed it.", "The remaining notes are on the crystal's structure and ground state.", "r²SCAN leaves the 4f electron of trivalent Ce at the Fermi level, which can make an insulator a metal. A partly filled 4f shell has several states in r²SCAN, and a calculation can end in one that is up to 0.1 eV per atom above the lowest.", "r²SCAN can give a metal moments that are too large, or that the real one lacks, and can choose the wrong order."], "caution": "Some of these results are doubtful; see the notes after them.", "values": {"surface_energy_J_per_m2": null, "work_function_eV": null}, "structure": {"cell": {"a": 4.176, "b": 17.429, "c": 4.165}, "sites": [["Ce", "4i", 0, 0.3586, 0], ["Ni", "4j", 0, 0.0725, 0.5], ["Ga", "2a", 0, 0, 0], ["Ga", "2c", 0.5, 0, 0.5], ["Ga", "4j", 0, 0.2096, 0.5]], "relaxed_in": "r²SCAN", "starting_structure": "a calculated one from the Materials Project", "slab": {"atoms": 32, "thickness_A": 17.4, "surface_cell": {"a": 5.9, "b": 5.9, "gamma": 90.2}}}, "ground_state": {"method": "r²SCAN", "program": "dft", "energy_above_hull_meV_per_atom": 0, "magnetic_order": "antiferromagnetic", "kind_of_order_is_decided_in_this_method": false}, "notes_on_the_results": {"notes": ["Those differ slightly, which adds to the error of any difference between the runs, and can by itself fail a check.", "The slab, or the cell that it's set against, may not have kept the crystal's state of spins and orbitals. So its figures are unreliable, and none is given as a value.", "The cut breaks 23.0 Ce–Ga (3.33 Å) and 11.5 Ga–Ga (2.51 to 2.52 Å) bonds per nm², for the two new faces together.", "The remaining notes are on the crystal's structure and ground state.", "The magnetic order is undecided, since the lowest states are too close to rank with confidence.", "A distortion to a lower symmetry strains the crystal by up to 0.2%, which is averaged out in the structure that is given."], "on_the_method": {"known_error": "None applies, since it gives no value."}}, "run_times": {"this_property": ["The learned potential PET-OMat, first guess at the structure, which DFT may not use (16 atoms): 9 s on 4 vCPUs (AMD EPYC).", "The learned potential PET-OMat, screening and relaxations of candidate slabs, 3 runs (at most 96 atoms): from 42 s (1 face) to 6.7 min (13 faces) on 16 vCPUs (AMD EPYC), summing to 8.3 min.", "r²SCAN relaxation in a fixed cell (32 atoms, 28 k-points, spin-polarised, cell with vacuum, 6 steps): 9.8 min on 16 vCPUs (Intel Xeon Platinum 8375C).", "r²SCAN relaxation in a fixed cell (80 atoms, 15 k-points, spin-polarised, cell with vacuum, 5 steps): 41 s on one H100 GPU.", "r²SCAN single point, 2 runs (spin-polarised): 19 s (32 atoms, 60 k-points, cell with vacuum) and 34 s (16 atoms, 780 k-points) on one H100 GPU.", "r²SCAN single point (16 atoms, 800 k-points, spin-polarised): 4.5 min on 16 vCPUs (Intel Xeon).", "r²SCAN single point, unfinished (80 atoms, 28 k-points, spin-polarised, cell with vacuum): 5.0 h on 32 vCPUs (Intel Xeon).", "r²SCAN relaxation in a fixed cell, with its SCF unconverged (32 atoms, 49 k-points, spin-polarised, cell with vacuum): 43 min on 16 vCPUs (Intel Xeon).", "r²SCAN relaxation in a fixed cell (32 atoms, 49 k-points, spin-polarised, cell with vacuum, 5 steps): 1.7 h on 32 vCPUs (Intel Xeon).", "r²SCAN single point, with its SCF unconverged (32 atoms, 100 k-points, spin-polarised, cell with vacuum): 85 min on 16 vCPUs (Intel Xeon).", "r²SCAN single point (32 atoms, 100 k-points, spin-polarised, cell with vacuum): 1.8 h on 32 vCPUs (Intel Xeon).", "Together these used 312 vCPU-hours and 94 s of an H100.", "These runs were for 3 cuts of its faces together."]}}